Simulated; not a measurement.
{"formula": "BaGeTeO6", "space_group": "P-6c2", "property": "surface energy and band edges", "of": {"face": "(0 0 0 1)", "termination": "half a plane of Ba, with 3 O at 1.83 Å beneath it as cut"}, "method": {"name": "r²SCAN on a slab, with HSE06 for the band edges that are marked so", "program": "dft", "known_error": "In our tests on ten faces, ionisation energies were on average 0.4 eV off in HSE06 and 0.8 in r²SCAN, and up to 1.1 and 1.7 too low (MgO), and seven faces' affinities 0.3 and 0.4 eV off on average, and up to 0.9 and 1.2; the surface energy is untested."}, "notes": ["The band edges are the crystal's own, and leave out the face's states in the gap.", "The cut leaves half of one plane on each side, and a face that ends in a whole plane can have very different values.", "The cut breaks 13.3 Ba–O (2.69 Å) bonds per nm², for the two new faces together.", "The slab is bare and stoichiometric. A learned potential (PET-OMat) chose its cut and starting positions, from which r²SCAN relaxed it, with its middle held. A reconstruction may have been missed.", "The values leave out spin–orbit coupling.", "The remaining notes are on the crystal's structure and ground state.", "The gap in r²SCAN is typically 20 to 30% too narrow, by our tests."], "values": {"surface_energy_J_per_m2": 0.95, "ionisation_energy_eV": 4.3, "electron_affinity_eV": 0.44, "ionisation_energy_hse06_eV": 5.04, "electron_affinity_hse06_eV": 0.1, "filled_surface_states_above_valence_top_eV": 0.12, "tensile_surface_stress_averaged_over_directions_N_per_m": -0.6, "outer_atoms_move_out_from_slab_middle_A": {"Ba": -0.43}}, "structure": {"cell": {"a": 5.109, "c": 11.669}, "sites": [["Ba", "2b", 0, 0, 0.25], ["Ge", "2c", "1/3", "2/3", 0], ["Te", "2e", "2/3", "1/3", 0], ["O", "12l", 0.0039, 0.3885, 0.093]], "relaxed_in": "r²SCAN", "starting_structure": "a calculated one from the Open Quantum Materials Database", "slab": {"atoms": 72, "thickness_A": 23.3, "surface_cell": {"a": 5.11, "b": 8.85, "gamma": 90.0}}}, "ground_state": {"method": "r²SCAN", "program": "dft", "energy_above_hull_meV_per_atom": 0, "magnetic_order": "none"}, "run_times": {"this_property": ["The learned potential PET-OMat, first guess at the structure, which DFT may not use (18 atoms): 10 s on 4 vCPUs (AMD EPYC).", "The learned potential PET-OMat, screening and relaxations of candidate slabs, 4 runs (at most 128 atoms): from 75 s (1 face) to 7.5 min (13 faces) on 16 vCPUs (Intel Xeon), summing to 13 min.", "r²SCAN single point, 17 runs: from 34 s (54 atoms, 8 k-points, cell with vacuum) to 8.7 min (108 atoms, 44 k-points, cell with vacuum) on 16 vCPUs (AMD EPYC), summing to 55 min.", "r²SCAN single point, 7 runs: from 22 s (18 atoms, 48 k-points) to 70 s (36 atoms, 12 k-points, cell with vacuum) on 4 vCPUs, summing to 4.8 min.", "r²SCAN relaxation in a fixed cell (36 atoms, 8 k-points, cell with vacuum, 7 steps): 87 s on 4 vCPUs (Intel Xeon Platinum 8488C).", "r²SCAN relaxation in a fixed cell, 4 runs (cell with vacuum): from 41 s (72 atoms, 8 k-points, 2 steps) to 5.0 min (90 atoms, 24 k-points, 5 steps) on 16 vCPUs (AMD EPYC), summing to 9.2 min.", "r²SCAN single point with band energies, 2 runs (cell with vacuum): 2.8 min (72 atoms, 12 k-points, bands at 29 k-points) and 7.8 min (90 atoms, 55 k-points, bands at 22 k-points) on 16 vCPUs (AMD EPYC).", "r²SCAN single point with band energies (18 atoms, 32 k-points, bands at 1 k-point): 12 s on 4 vCPUs (AMD EPYC).", "HSE06 single point with band energies (18 atoms, 32 k-points, bands at 1 k-point): 29 s on 16 vCPUs (AMD EPYC).", "HSE06 single point, 2 runs (cell with vacuum): 7.4 min (36 atoms, 6 k-points) and 51 min (54 atoms, 8 k-points) on 16 vCPUs (AMD EPYC).", "Together these used 40 vCPU-hours.", "These runs were for 6 cuts of its faces together."]}}